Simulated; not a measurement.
{"film": "amorphous Ga–Zn oxide (Ga:Zn = 5:1)", "defect": "one added H", "series": "Added H atoms in amorphous Ga–Zn oxide (Ga:Zn = 5:1), from site to site", "method": "Plane-wave PAW DFT in our DFT code, at the one k-point (¼, ¼, ¼) and at the film's own fixed lattice. r²SCAN found the structures, with the middle of a smooth cutoff at 330 eV in the searches and then at 540 eV. HSE06, DD-PBE0 and HISS are single points at those structures, at 510 eV. DD-PBE0 has 1/ε∞ = 0.309 of exact exchange, by the film's calculated ε∞, and HISS is a double range-separated hybrid. An even number of electrons was relaxed without spin, and then tested for a lower magnetic state in r²SCAN, but in the hybrids only at saddles with a narrow gap. \"HSE06, relaxed\" is no single point, but has each structure converged again in HSE06. At each charge DFT relaxed starting structures about the site, and for a full shell that stayed there a learned potential proposed more. The lowest form at the site was taken, which needn't be the lowest in the cell. Where hops were searched, it then settled, step by step, into any lower minimum that it reaches with its electrons kept, either over less than 0.2 eV or, if that minimum is no hop away, by a way no higher than its lowest hop. Values are for the settled form unless they say otherwise. H was searched throughout one sphere, of radius 3.5 Å about an O, so its forms lie at different places. At +1 it's a hydroxyl. At −1 it was searched as H⁻ on metal, and separately as a hydroxyl beside two electrons that metals trap within 4.2 Å of the H, and a level takes the lower of those in each method unless it says otherwise. That second search mostly began by drawing two metals together as the O between them made way. It had no learned potential, hops or settling, so how fast its form arises is unknown, and charge 0 wasn't started from it. A hop moves an O or H by over 1.5 Å to another site, or changes what an H is bonded to. It keeps any trapped electrons at every minimum and saddle on its way, and in r²SCAN has a barrier back of at least 0.15 eV. Its barrier is r²SCAN's highest saddle over the start, with no zero-point energy or correction for images. Where it has several, those within 0.1 eV of that one were tested too, and some lower ones, as where its prefactor is large. Its rate adds the waiting time over any of them that lengthens the wait by a quarter or more in some method. An untested one may still be the slowest. A rate is along that one way, and counts no time in any minimum but the start. A hop's end may fall further. A single hop may be undone, so these aren't the activation energies of diffusion. Climbing-image nudged elastic bands (NEBs) ran towards the likeliest neighbouring minima. A saddle was sought at each hump, and any that converged was relaxed down both sides, until saddles, or NEBs with no hump, joined the two ends, or a few rounds had run. The lowest hops found are given, with each sort of end in turn. Rates are from harmonic transition-state theory with quantum modes and no thermal expansion, times Skodje and Truhlar's tunnelling factor for a parabolic barrier. A prefactor is one saddle's rate divided by exp(−barrier/kT), so it includes the zero-point energy, which the barrier leaves out. Every method's rate has r²SCAN's prefactor, in which any other mode within 15 cm⁻¹ of zero counts as 15. The modes are the whole cell's, at the lower cutoff. Structures and charges are r²SCAN's. In, Ga and Zn count as bonded to O within 2.65, 2.35 and 2.5 Å, and to H within 2.45, 2.2 and 2.25. A bond to O is broken or made if it passes that by 0.15 Å on both sides. Coordinates are in Å from the O, the vacant site, the H or the middle of two H.", "film's_making": "The film is modelled by 8 cubic, periodic and stoichiometric cells of 174 atoms, with no surface and no hydrogen of their own. A learned potential cooled each from a melt, at 10 K/ps from 1,900 to 700 K, at no pressure. r²SCAN relaxed the cells to zero pressure, though a cube keeps a shear stress of about 1 GPa, and aged them: it put a vacancy (neutral, and +2) or a proton at each O, or a hydride beside each metal atom, relaxed, undid that and relaxed again, and kept any form that was over 0.04 eV lower with no O–O or metal–metal bond. A wider search can still find lower ones. A sputtered or ALD film isn't made so, and its structure may differ.", "known_errors": "At 34 sites r²SCAN's search was repeated with twice the effort and another seed. Of their 50 lowest barriers, 37 stayed within 0.05 eV. The rest moved by a median of 24%, and three several-fold, mostly as the defect began in another form. At the full cutoff and with opposite finite differences, 12 hops' r²SCAN prefactors moved by 0.08 of a decade (root mean square; 20%), but the harmonic approximation itself wasn't tested. Converged again in cells eight times as large, in r²SCAN at the lower cutoff, 61 barriers moved by 0.10 eV (root mean square; 12% of their mean), and most where the defect rearranges the film widely. Nine more had saddles whose filled level lay over r²SCAN's conduction edge or within 0.3 eV of it, and at least four of those ionised. Even with their electrons kept at the defect, the nine fell by 25% on average (17% in HSE06 at those structures), and two by over 75%. At the same structures, 31 r²SCAN barriers differed in VASP by 0.05 eV (root mean square; 6%). Against the RPA at the same structures, 36 barriers of defects with H were on average 12% lower in r²SCAN, and 7 to 8% in HSE06 and DD-PBE0, while HISS's scattered by 12%. For 24 of bare vacancies, the root mean square difference was 5% in HSE06 and DD-PBE0, 10% in r²SCAN and 14% in HISS. ", "lab_check": "We found no measurement of single hops in a film, or of H⁻'s, so only H⁺'s long-range diffusion was tested. For H⁺ in crystalline In₂O₃, HSE06's diffusivity at 450 °C was 6 times the measured one, within our bar of 30 times, but its activation energy was 44% (0.21 eV) too high, which misses our bar of 25%. In amorphous InGaZnO₄, HSE06's diffusivity (a geometric mean of eight cells) was off from four measured ones by a factor of 12 (from the logarithms' root mean square), within the bar of 30, being about 12 times too low at 100 °C and 19 times too high at 400. Its activation energy was 54% (0.44 eV) over the slope through those four, which misses the bar of 25%, and the other methods' were 46 to 68% over. The search was widened after the first comparison, in which HSE06 had a factor of 14 and 61%. The four are from one study, by way of a later paper's figure, of films rich in H whose ratio we took to be 1:1:1, and don't lie on one line: deuterium's slope up to 200 °C is 0.89 eV, and H's from 300 °C is 1.29. In crystalline ZnO, where we set no bar as measured slopes disagree, HSE06's diffusivity at 300 °C was about 85 times two measured ones, which traps may lower. Models of films' anneals and transistors' drift that were built on like calculations have missed their tests against measurements.", "cell": {"atoms": "Ga60 Zn12 O102", "side_Å": 12.77, "film's_density_g/cm³": 5.2}, "site": "cell 1, site 136, an O that was chosen at random, apart from its cell's others", "charges": [{"charge": "+1", "start": {"hydrogen_is": "a hydroxyl", "hydrogen": [{"nearest_O_Å": 0.983, "next_O_Å": 1.78, "between_those_O_Å": 2.72, "nearest_O's_metals": "Ga at 1.86 Å (4 O), Ga at 1.90 Å (5 O)", "Bader_charge_e": 0.64}]}, "search": "18 relaxations at neighbouring places, 31 NEBs and 28 saddles", "hops": [{"hop": "the proton moves to another O", "saddles_on_the_way": 2, "at_the_highest": "H turns on its O", "H_moves_Å": [2.63], "film's_change": {"furthest_move": "Ga by 1.60 Å", "move_over_0.5_Å": "2 Ga, 1 Zn and 1 O", "bonds_broken": "4 Ga–O and 1 Zn–O", "bonds_made": "3 Ga–O"}, "saddle": {"its_unstable_mode_moves_most": "H", "hydrogen": [{"nearest_O_Å": 0.969, "next_O_Å": 2.1, "between_those_O_Å": 2.68, "nearest_O's_metals": "Ga at 1.88 Å (4 O), Ga at 1.96 Å (5 O)", "Bader_charge_e": 0.6}], "atoms_within_3.5_Å_of_the_moving_H_xyz": "H 0.00 0.00 0.00; O 0.34 0.55 -0.72; O 0.77 -1.94 0.20; Ga -0.76 2.05 -0.47; O -1.10 -0.20 1.94; Ga 1.70 -0.64 -1.50; O -2.15 -1.03 -0.46; Ga -0.29 -1.82 1.69; Zn -0.83 -2.15 -1.25; O 0.24 2.47 1.18; O -2.38 1.69 0.35; Ga -2.80 -0.07 1.00; O 0.55 -1.66 -2.50; Ga 1.76 1.70 1.89; O 3.01 0.91 0.83", "imaginary_wavenumber_cm⁻¹": 82}, "end": {"hydrogen_is": "a hydroxyl", "hydrogen": [{"nearest_O_Å": 1.017, "next_O_Å": 1.6, "between_those_O_Å": 2.6, "nearest_O's_metals": "Ga at 1.84 Å (4 O), Ga at 1.96 Å (5 O)", "Bader_charge_e": 0.62}]}, "end_over_the_start_eV": {"r²SCAN": 0.56, "HSE06": 0.52, "DD-PBE0": 0.49, "HISS": 0.42, "HSE06, relaxed": 0.51}, "barrier_eV": {"r²SCAN": 0.9, "HSE06": 0.87, "DD-PBE0": 0.84, "HISS": 0.76}, "barrier's_range_across_methods": {"eV": 0.14, "percent_of_their_mean": 17}, "zero-point_change_eV": 0.02, "rates": {"100 °C": {"prefactor_THz": 8.9, "log10_of_the_rate_per_second": {"r²SCAN": 0.8, "HSE06": 1.1, "DD-PBE0": 1.7, "HISS": 2.7}, "range_in_decades": 1.9, "H's_rate_over_D's": 1.0}, "250 °C": {"prefactor_THz": 12.0, "log10_of_the_rate_per_second": {"r²SCAN": 4.4, "HSE06": 4.7, "DD-PBE0": 5.0, "HISS": 5.8}, "range_in_decades": 1.3, "H's_rate_over_D's": 1.0}, "400 °C": {"prefactor_THz": 14.0, "log10_of_the_rate_per_second": {"r²SCAN": 6.4, "HSE06": 6.6, "DD-PBE0": 6.9, "HISS": 7.5}, "range_in_decades": 1.0, "H's_rate_over_D's": 1.0}}, "notes": ["At the saddle, a run in relaxed HSE06 failed."]}, {"hop": "the proton moves to another O", "saddles_on_the_way": 2, "at_the_highest": "a rearrangement on the way", "H_moves_Å": [3.13], "film's_change": {"furthest_move": "Ga by 1.59 Å", "move_over_0.5_Å": "2 Ga, 4 O and 1 Zn", "bonds_broken": "4 Ga–O and 1 Zn–O", "bonds_made": "3 Ga–O"}, "saddle": {"its_unstable_mode_moves_most": "Ga", "hydrogen": [{"nearest_O_Å": 0.986, "next_O_Å": 1.91, "between_those_O_Å": 2.86, "nearest_O's_metals": "Ga at 1.91 Å (4 O), Ga at 2.05 Å (4 O)", "Bader_charge_e": 0.6}], "moving_O's_metals": "Zn at 1.94 Å (4 O), Zn at 1.96 Å (4 O), Ga at 1.96 Å (6 O)", "atoms_within_3.5_Å_of_the_moving_O_xyz": "O 0.00 0.00 0.00; Zn 1.10 -1.44 -0.69; Zn -1.73 -0.19 -0.91; Ga -0.86 0.62 1.65; Ga 0.98 2.19 -0.17; O -0.48 2.34 0.94; O 0.82 0.44 2.57; O -2.77 0.62 0.70; Ga 1.72 -1.10 2.24; O 2.57 1.53 -0.70; O 2.78 -1.21 0.74; O -1.70 -0.86 2.51; O -2.56 -1.84 -0.45; O -0.08 2.48 -2.01; O -1.67 0.22 -2.77; O 0.12 -3.03 -1.15; O 2.55 -1.11 -1.91", "imaginary_wavenumber_cm⁻¹": 96}, "end": {"hydrogen_is": "a hydroxyl", "hydrogen": [{"nearest_O_Å": 0.998, "next_O_Å": 1.63, "between_those_O_Å": 2.51, "nearest_O's_metals": "Ga at 1.89 Å (4 O), Ga at 1.92 Å (4 O)", "Bader_charge_e": 0.64}]}, "end_over_the_start_eV": {"r²SCAN": 0.63, "HSE06": 0.61, "DD-PBE0": 0.58, "HISS": 0.54, "HSE06, relaxed": 0.61}, "barrier_eV": {"r²SCAN": 1.13, "HSE06": 1.2, "DD-PBE0": 1.24, "HISS": 1.31, "HSE06, relaxed": 1.2}, "barrier's_range_across_methods": {"eV": 0.19, "percent_of_their_mean": 15}, "zero-point_change_eV": -0.01, "rates": {"100 °C": {"prefactor_THz": 8.9, "log10_of_the_rate_per_second": {"r²SCAN": -2.3, "HSE06": -3.3, "DD-PBE0": -3.8, "HISS": -4.8, "HSE06, relaxed": -3.3}, "range_in_decades": 2.5, "H's_rate_over_D's": 0.9}, "250 °C": {"prefactor_THz": 9.4, "log10_of_the_rate_per_second": {"r²SCAN": 2.1, "HSE06": 1.4, "DD-PBE0": 1.0, "HISS": 0.3, "HSE06, relaxed": 1.4}, "range_in_decades": 1.8, "H's_rate_over_D's": 0.9}, "400 °C": {"prefactor_THz": 9.7, "log10_of_the_rate_per_second": {"r²SCAN": 4.5, "HSE06": 4.0, "DD-PBE0": 3.7, "HISS": 3.1, "HSE06, relaxed": 4.0}, "range_in_decades": 1.4, "H's_rate_over_D's": 0.9}}}, {"hop": "the proton moves to another O", "saddles_on_the_way": 2, "H_moves_Å": [4.05], "film's_change": {"furthest_move": "Ga by 1.59 Å", "move_over_0.5_Å": "2 Ga, 4 O and 1 Zn", "bonds_broken": "4 Ga–O and 1 Zn–O", "bonds_made": "3 Ga–O"}, "saddle": {"its_unstable_mode_moves_most": "H", "hydrogen": [{"nearest_O_Å": 1.177, "next_O_Å": 1.27, "between_those_O_Å": 2.44, "nearest_O's_metals": "Ga at 1.80 Å (4 O), Ga at 1.87 Å (4 O)", "Bader_charge_e": 0.61}], "atoms_within_3.5_Å_of_the_moving_H_xyz": "H 0.00 0.00 0.00; O -1.02 0.43 0.40; O 1.19 -0.30 -0.34; Ga 1.89 1.24 0.46; Ga -1.02 2.05 -0.54; Ga -1.44 -0.67 1.77; O -0.04 -2.10 -1.51; Ga 1.02 -0.76 -2.28; O -0.38 -2.12 1.52; O 0.74 2.53 -0.27; Ga 0.82 -2.53 0.16; O -1.70 1.00 -1.97; O 1.70 1.28 2.26; O 0.83 0.91 -3.08; O -0.63 0.05 3.30; Ga -3.17 0.09 -1.30", "imaginary_wavenumber_cm⁻¹": 553}, "end": {"hydrogen_is": "a hydroxyl", "hydrogen": [{"nearest_O_Å": 1.061, "next_O_Å": 1.47, "between_those_O_Å": 2.53, "nearest_O's_metals": "Ga at 1.84 Å (4 O), Ga at 1.92 Å (4 O)", "Bader_charge_e": 0.64}]}, "end_over_the_start_eV": {"r²SCAN": 0.54, "HSE06": 0.55, "DD-PBE0": 0.54, "HISS": 0.53, "HSE06, relaxed": 0.54}, "barrier_eV": {"r²SCAN": 1.22, "HSE06": 1.28, "DD-PBE0": 1.32, "HISS": 1.4}, "barrier's_range_across_methods": {"eV": 0.17, "percent_of_their_mean": 13}, "zero-point_change_eV": -0.11, "rates": {"100 °C": {"prefactor_THz": 520.0, "log10_of_the_rate_per_second": {"r²SCAN": -1.8, "HSE06": -2.6, "DD-PBE0": -3.2, "HISS": -4.2}, "range_in_decades": 2.4, "H's_rate_over_D's": 3.0}, "250 °C": {"prefactor_THz": 200.0, "log10_of_the_rate_per_second": {"r²SCAN": 2.5, "HSE06": 2.0, "DD-PBE0": 1.6, "HISS": 0.8}, "range_in_decades": 1.7, "H's_rate_over_D's": 2.3}, "400 °C": {"prefactor_THz": 120.0, "log10_of_the_rate_per_second": {"r²SCAN": 4.9, "HSE06": 4.5, "DD-PBE0": 4.2, "HISS": 3.6}, "range_in_decades": 1.3, "H's_rate_over_D's": 1.9}}, "notes": ["At the saddle, a run in relaxed HSE06 failed."]}]}, {"charge": "−1", "start": {"hydrogen_is": "H on metal", "hydrogen": [{"nearest_O_Å": 2.337, "its_metals": "Ga at 1.68 Å (5 O), Ga at 1.99 Å (4 O), Ga at 2.18 Å (4 O)", "Bader_charge_e": -0.51}]}, "search": "22 relaxations at neighbouring places, 13 NEBs and 21 saddles", "ionising": "It can give electrons to the conduction band, as it becomes a hydroxyl. In r²SCAN the lowest such way found has its top 1.83 eV over the start. That is only an upper bound, and has no rate, since the band lies well over its true edge at this k-point.", "hops": [{"hop": "H moves among the metals", "saddles_on_the_way": 1, "H_moves_Å": [2.96], "film's_change": {"furthest_move": "O by 1.15 Å", "move_over_0.5_Å": "4 O and 1 Zn", "bonds_broken": "3 Ga–O and 2 Zn–O", "bonds_made": "1 Ga–O"}, "saddle": {"its_unstable_mode_moves_most": "H", "hydrogen": [{"nearest_O_Å": 2.293, "its_metals": "Ga at 1.57 Å (4 O)", "Bader_charge_e": -0.42}], "atoms_within_3.5_Å_of_the_moving_H_xyz": "H 0.00 0.00 0.00; Ga -0.51 0.18 -1.48; O 0.12 1.37 1.84; O -1.58 -1.38 -1.00; O 1.28 0.80 -1.84; O -0.16 -1.68 1.79; O 2.28 -0.35 0.91; Zn -1.19 0.00 2.28; Ga 2.40 -0.34 -0.92; Ga -1.04 -2.47 0.29; O -1.61 1.76 -1.46; O -2.76 0.43 1.19; Ga 1.95 0.97 2.25; Ga -2.68 1.93 0.11; O 2.04 -1.99 -1.67; Ga 1.82 -1.85 2.08; O -1.15 -0.58 -3.25", "imaginary_wavenumber_cm⁻¹": 107}, "end": {"hydrogen_is": "H on metal", "hydrogen": [{"nearest_O_Å": 2.394, "its_metals": "Zn at 1.67 Å (3 O), Ga at 1.68 Å (4 O)", "Bader_charge_e": -0.49}]}, "end_over_the_start_eV": {"r²SCAN": 0.39, "HSE06": 0.34, "DD-PBE0": 0.27, "HISS": 0.12, "HSE06, relaxed": 0.35}, "barrier_eV": {"r²SCAN": 0.84, "HSE06": 0.8, "DD-PBE0": 0.74, "HISS": 0.61, "HSE06, relaxed": 0.8}, "barrier's_range_across_methods": {"eV": 0.23, "percent_of_their_mean": 31}, "zero-point_change_eV": 0.04, "rates": {"100 °C": {"prefactor_THz": 0.99, "log10_of_the_rate_per_second": {"r²SCAN": 0.7, "HSE06": 1.3, "DD-PBE0": 2.0, "HISS": 3.8, "HSE06, relaxed": 1.2}, "range_in_decades": 3.1, "H's_rate_over_D's": 1.0}, "250 °C": {"prefactor_THz": 1.4, "log10_of_the_rate_per_second": {"r²SCAN": 4.1, "HSE06": 4.5, "DD-PBE0": 5.0, "HISS": 6.3, "HSE06, relaxed": 4.4}, "range_in_decades": 2.2, "H's_rate_over_D's": 1.0}, "400 °C": {"prefactor_THz": 1.6, "log10_of_the_rate_per_second": {"r²SCAN": 5.9, "HSE06": 6.3, "DD-PBE0": 6.7, "HISS": 7.7, "HSE06, relaxed": 6.2}, "range_in_decades": 1.7, "H's_rate_over_D's": 1.0}}}, {"hop": "from H on metal to a hydroxyl", "saddles_on_the_way": 1, "H_moves_Å": [2.13], "film's_change": {"furthest_move": "O by 0.76 Å", "move_over_0.5_Å": "1 O", "bonds_broken": "1 Ga–O"}, "saddle": {"its_unstable_mode_moves_most": "H", "hydrogen": [{"nearest_O_Å": 1.312, "next_O_Å": 2.42, "between_those_O_Å": 3.3, "nearest_O's_metals": "Ga at 1.82 Å (4 O), Ga at 1.83 Å (5 O)", "its_metals": "Ga at 1.73 Å (3 O)", "Bader_charge_e": 0.13}], "atoms_within_3.5_Å_of_the_moving_H_xyz": "H 0.00 0.00 0.00; O -0.46 -0.31 -1.19; Ga 1.00 -0.68 1.24; Ga 0.91 0.35 -2.21; O -0.73 -1.19 1.98; O 2.09 1.00 -0.81; O -2.04 1.57 0.80; Ga -1.78 0.30 2.04; Ga 1.70 2.15 0.65; O 2.24 -1.76 0.40; Ga -1.91 -1.19 -1.84; Ga -1.32 3.00 -0.09; O -3.19 -0.67 -0.60; O -2.03 2.18 -1.64; O 0.44 3.39 0.02; Ga 3.31 -0.54 -0.78; O 2.02 -0.33 2.81", "imaginary_wavenumber_cm⁻¹": 1231}, "end": {"hydrogen_is": "a hydroxyl", "hydrogen": [{"nearest_O_Å": 0.984, "next_O_Å": 1.9, "between_those_O_Å": 2.87, "nearest_O's_metals": "Ga at 1.87 Å (4 O), Ga at 1.90 Å (5 O)", "Bader_charge_e": 0.62}], "trapped_electrons": {"of_the_highest_filled_level": "Ga with 3 O has 24% (and gains 0.75 e), Ga with 4 O has 14% (and gains 0.41 e)", "closest_of_those_metals": "Ga–Ga at 2.53 Å, against 3.22 in the perfect film"}}, "end_over_the_start_eV": {"r²SCAN": 0.6, "HSE06": 0.61, "DD-PBE0": 0.67, "HISS": 0.77, "HSE06, relaxed": 0.61}, "barrier_eV": {"r²SCAN": 1.34, "HSE06": 1.4, "DD-PBE0": 1.47, "HISS": 1.56, "HSE06, relaxed": 1.41}, "barrier's_range_across_methods": {"eV": 0.21, "percent_of_their_mean": 15}, "zero-point_change_eV": -0.08, "rates": {"100 °C": {"prefactor_THz": 280.0, "log10_of_the_rate_per_second": {"r²SCAN": -3.7, "HSE06": -4.5, "DD-PBE0": -5.4, "HISS": -6.6, "HSE06, relaxed": -4.6}, "range_in_decades": 2.9, "H's_rate_over_D's": 4.0}, "250 °C": {"prefactor_THz": 95.0, "log10_of_the_rate_per_second": {"r²SCAN": 1.0, "HSE06": 0.5, "DD-PBE0": -0.2, "HISS": -1.0, "HSE06, relaxed": 0.4}, "range_in_decades": 2.1, "H's_rate_over_D's": 2.3}, "400 °C": {"prefactor_THz": 63.0, "log10_of_the_rate_per_second": {"r²SCAN": 3.7, "HSE06": 3.3, "DD-PBE0": 2.8, "HISS": 2.1, "HSE06, relaxed": 3.2}, "range_in_decades": 1.6, "H's_rate_over_D's": 1.8}}, "notes": ["At the end, in r²SCAN, the highest filled level lies over the conduction edge or within 0.3 eV of it, so in a larger cell the band may take its electrons."]}]}], "note_on_the_runs": "A run of rough relaxations has up to four, with the time of all and the steps of the longest.", "run_times": ["rough r²SCAN relaxations of a search, in our DFT code, 11 runs (175 atoms): 206 to 1,525 s each on 4 vCPUs (AMD EPYC, Intel Xeon).", "rough r²SCAN bands, with their saddles and descents, in our DFT code, 44 runs (175 atoms): 240 to 5,370 s each on 4 vCPUs (AMD EPYC, Intel Xeon).", "r²SCAN saddle search and single point, in our DFT code, 6 runs (175 atoms): 248 to 778 s each on 8 vCPUs (AMD EPYC, Intel Xeon).", "single points in HSE06, DD-PBE0, HISS, with the search for lower states, in our DFT code, 10 runs (175 atoms): 39 to 62 s each on one H100.", "r²SCAN relaxation and single point, in our DFT code, 5 runs (175 atoms): 170 to 419 s each on 8 vCPUs (AMD EPYC, Intel Xeon).", "HSE06 relaxation and single point, in our DFT code, 5 runs (175 atoms): 21 to 25 s each on one H100.", "the whole cell's rough r²SCAN force constants, by finite differences, in our DFT code, 8 runs (175 atoms): 181 to 240 s each on one H100.", "HSE06 saddle search and single point, in our DFT code, 3 runs (175 atoms): 27 to 32 s each on one H100.", "single points in r²SCAN, HSE06, DD-PBE0, HISS, with the search for lower states, in our DFT code, 2 runs (175 atoms): 41 to 64 s each on one H100."]}